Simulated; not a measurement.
{"formula": "CuBe2GaS4", "space_group": "I-42m", "property": "Pockels effect", "method": {"name": "r²SCAN perturbation theory for χ⁽²⁾, the Raman tensors, the Born charges and the vibrations at Γ, in a clamped cell at 0 K and at low optical frequency", "program": "The DFT code, with our own scripts for combining those by Veithen, Gonze and Ghosez's formula", "known_error": "In our tests on ten bulk crystals with gaps over 1.5 eV in r²SCAN, a main entry was typically 16% from the measured one and 0.6 to 1.3 times it, but three or four times off against films of AlN and GaN, and other entries were rougher."}, "notes": ["r is in Voigt's notation, with x, y and z along a, b and c. Symmetry gives the entries that aren't listed, and all change sign in the inverted crystal.", "Each largest value is over all polarisations of the light and directions of the field. The field's sense, which isn't given, is the one that makes r positive, and its parts' signs follow that.", "A field E changes the refractive index n by −n³rE/2.", "Copper's filled 3d levels lie too high in r²SCAN, which often makes the gap far too narrow, so the electrons' response may be several times too large.", "The remaining notes are on the crystal's structure and ground state.", "r²SCAN puts Cu's and Ag's filled d levels too high, so such a compound's gap is typically 0.6 to 1.1 eV too narrow, and can close."], "values": {"largest_r_pm_per_V": 0.43, "largest_n3r_pm_per_V": 6.38, "largest_n3r_over_the_permittivity_along_the_field_pm_per_V": 0.76, "of_the_largest_r": {"light_polarised": "at θ = 53° from z and φ = 45° from x", "field": "at θ = 59° from z and φ = 45° from x", "electrons_part_pm_per_V": 0.21, "ions_part_pm_per_V": 0.23, "clamped_permittivity_along_the_field": 8.38, "vibrations_that_give_most": [{"frequency_cm-1": 173, "part_pm_per_V": 0.34, "kinetic_energy": "46% on Ga, 42% on S and 11% on Be"}, {"frequency_cm-1": 263, "part_pm_per_V": 0.25, "kinetic_energy": "52% on S, 26% on Ga and 20% on Cu"}, {"frequency_cm-1": 361, "part_pm_per_V": -0.22, "kinetic_energy": "79% on S and 21% on Ga"}]}, "r_pm_per_V": {"r41": -0.39, "r63": -0.35}, "electrons_parts_pm_per_V": {"r41": -0.18, "r63": -0.18}, "ions_parts_pm_per_V": {"r41": -0.21, "r63": -0.17}, "refractive_indices_for_light_polarised": {"across c": 2.442, "along c": 2.462}}, "structure": {"cell": {"a": 5.076, "c": 10.202}, "sites": [["Cu", "2a", 0, 0, 0], ["Be", "4d", 0, 0.5, 0.25], ["Ga", "2b", 0, 0, 0.5], ["S", "8i", 0.2495, 0.2495, 0.1363]], "relaxed_in": "r²SCAN", "starting_structure": "a calculated one, made by putting other elements into a structure from the Materials Project or the Crystallography Open Database and relaxing it with the learned potential PET-OMat"}, "ground_state": {"method": "r²SCAN", "program": "dft", "energy_above_hull_meV_per_atom": 27, "magnetic_order": "none"}, "notes_on_the_results": {"notes": ["The electrons' response keeps r²SCAN's own gap, which is about 2.6 eV on its k-mesh, though a mesh can miss the band edges. The cell is clamped, as above its acoustic resonances, so the part that a piezoelectric strain adds is left out.", "The product n³r is largest for about the same light and field as r.", "The ratio of n³r to the clamped permittivity along the field is largest for about the same light and field as r."]}, "run_times": {"this_property": ["r²SCAN DFPT Raman tensors and χ⁽²⁾ with their ground state (8 atoms, 5×5×5 k-mesh, further k-points of its own for the field's response): 46 s on 16 vCPUs (AMD EPYC).", "r²SCAN DFPT Γ-point phonons, permittivity and Born charges with their ground state (8 atoms, 128 k-points, further k-points of its own for the field's response): 17 s on 16 vCPUs (AMD EPYC).", "Together these used 17 vCPU-minutes."]}}